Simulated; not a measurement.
{"formula": "RbLu(SeO4)2", "space_group": "C2/m", "property": "spin–orbit splittings at the band edges", "method": {"name": "r²SCAN with spin–orbit coupling", "program": "dft", "known_error": "In our tests on 11 semiconductors with no atom heavier than tellurium, r²SCAN's split-off energies were typically 5% under the measured ones (in Carrier and Wei, arXiv:cond-mat/0403409), while its gaps are usually too narrow, and its spin splittings have had only one test against measurement (Sakano et al., arXiv:1205.3005)."}, "notes": ["The bands, and so the gap, were made self-consistent with spin–orbit coupling, with no atom moved.", "The crystal has an inversion, which with time reversal keeps every level twofold, so no band's spins are split.", "r²SCAN puts lutetium's filled 4f level too high, so it may form the valence top here or mix into it, where a real crystal's doesn't.", "Coordinates of k are in the reciprocal axes of the conventional cell.", "The remaining notes are on the crystal's structure and ground state.", "The gap in r²SCAN is typically 20 to 30% too narrow, by our tests."], "values": {"r²SCAN_gap_without_the_coupling_eV": 4.74, "r²SCAN_gap_with_the_coupling_eV": 4.69, "valence_top_at": "near k = (1, 0.17, 0)", "conduction_bottom_at": "Γ", "valence_spin_splitting_meV": 0, "valence_spin_splitting_coefficient_α_eV_Å": 0, "conduction_spin_splitting_meV": 0, "conduction_spin_splitting_coefficient_α_eV_Å": 0}, "structure": {"cell": {"a": 8.935, "b": 5.684, "c": 8.48, "beta": 94.39}, "sites": [["Rb", "2a", 0, 0, 0], ["Lu", "2c", 0, 0, 0.5], ["Se", "4i", 0.372, 0, 0.711], ["O", "4i", 0.2394, 0, 0.5653], ["O", "4i", 0.3115, 0, 0.8855], ["O", "8j", 0.0227, 0.2649, 0.3125]], "relaxed_in": "r²SCAN", "starting_structure": "a guess, made by putting other elements into another crystal's structure, and relaxing or resizing it with learned potentials"}, "ground_state": {"method": "r²SCAN", "program": "dft", "energy_above_hull_meV_per_atom": 0, "magnetic_order": "none"}, "notes_on_the_results": {"notes": ["Without the coupling, neither edge is a threefold level that lies clear of the other bands, so no split-off energy is given."]}, "run_times": {"this_property": ["r²SCAN+SOC single point with band energies (12 atoms, 48 k-points, with a search for the band edges over many further k-points): 12 s on 16 vCPUs (Intel Xeon)."]}}